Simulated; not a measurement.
{"formula": "Ti", "space_group": "P6_3/mmc", "property": "sound speeds, the Debye temperature, and rough estimates of the thermal conductivity", "method": {"name": "Christoffel's equation for sound, starting from the crystal as relaxed in PBE", "program": "dft", "run_in": "PBE", "by_quantity": ["Debye temperature, longitudinal speed of sound, transverse speed of sound: PBE, from the elastic constants"], "in_general": "The elastic constants, from strained cells in the ground state's own method, give the speeds and the Debye temperature. Cahill's model gives the conductivity of a glass, and Slack's formula a rough one for the crystal, with no scattering calculated and the anharmonicity guessed from Poisson's ratio. In our test on 51 measured crystals, with r²SCAN's elastic constants, Slack's was typically off by a factor of 2.6, either way. The ground state's own program gives the stresses. Our own scripts fit the elastic constants to them, and apply the published formulas."}, "values": {"longitudinal_sound_speed_of_a_polycrystal_in_km/s": 6.2, "shear_sound_speed_of_a_polycrystal_in_km/s": 3.23, "Debye_mean_of_the_sound_speeds_in_km/s": 3.61, "highest_sound_speed_in_any_direction_in_km/s": 6.41, "lowest_sound_speed_in_any_direction_in_km/s": 3.11, "acoustic_impedance_of_a_polycrystal_in_MRayl": 28.3, "Debye_temperature_from_the_elastic_constants_in_K": 415, "least_lattice_thermal_conductivity_at_300_K_by_Cahill's_model_in_W/(m_K)": 0.91, "lattice_thermal_conductivity_at_300_K_by_Slack's_formula_in_W/(m_K)": null}, "structure": {"cell": {"a": 2.939, "c": 4.65}, "sites": [["Ti", "2c", "1/3", "2/3", 0.25]], "relaxed_in": "PBE", "starting_structure": "a measured one from the Crystallography Open Database"}, "notes_on_the_results": {"notes": ["Sound, from the elastic constants by the DFT code's PBE: in a polycrystal 6.20 km/s lengthwise and 3.23 in shear, from a bulk modulus of 112 GPa, a shear modulus of 47.6 GPa and a density of 4.57 g/cm³. Its acoustic impedance is 28.3 MRayl.", "The three waves' speeds in km/s are 6.22, 3.23 and 3.11 along a; 6.41, 3.11 and 3.11 along c. Over all directions they range from 3.11 to 6.41.", "Debye temperature: 415 K, from a mean speed of 3.61 km/s, which is over the single crystal's directions and weights the slowest waves most.", "Cahill's model gives 0.91 W/(m K) at 300 K for the conductivity that its lattice would have as a glass, which is roughly the least that it could have.", "In PBE it is a metal, whose electrons carry and scatter heat, so Slack's estimate is left out."]}, "run_times": {"this_calculation": ["PBE relaxation in a fixed cell for the elastic constants, 2 runs (2 atoms, 14,112 k-points, 1 step): 4 s each on 4 vCPUs (AMD EPYC).", "PBE relaxation in a fixed cell for the elastic constants, 2 runs (2 atoms, 14,112 k-points, 3 steps): 12 to 31 s each on 16 vCPUs.", "Together these used 12 vCPU-minutes."]}}